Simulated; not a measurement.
{"formula": "MgAg2In", "space_group": "P6_3/mmc", "property": "Bader charges", "method": {"name": "r²SCAN, with Bader's analysis of the density", "program": "our DFT code", "known_error": "In our tests on over 100 crystals, our DFT code's and VASP's mean charges of an element differed by 0.01 e in the median, and by about 0.3 e at most, in perchlorates, where our DFT code's match a calculation with all the electrons."}, "notes": ["A Bader charge is not an oxidation state: in a salt it's usually smaller, and in an alloy it also counts how the atoms share the space.", "Our own script averages the atoms' charges, and gives any maximum of the density on a bond between two like atoms of a non-metal or metalloid to those atoms.", "Electrons between the atoms, as in an electride, count as an atom's unless the density has a maximum there."], "values": {"mean_charges_e": {"Mg": 1.55, "Ag": -0.83, "In": 0.12}, "mean_basin_volumes_Å3": {"Mg": 7.1, "Ag": 23.9, "In": 23.8}}, "structure": {"cell": {"a": 4.66, "c": 8.365}, "sites": [["Mg", "2a", 0, 0, 0], ["Ag", "4f", "1/3", "2/3", 0.5859], ["In", "2c", "1/3", "2/3", 0.25]], "relaxed_in": "r²SCAN", "starting_structure": "a calculated one from the Open Quantum Materials Database"}, "ground_state": {"method": "r²SCAN", "program": "our DFT code", "energy_above_hull_meV_per_atom": 15, "magnetic_order": "none"}, "notes_on_the_results": {"notes": ["The remaining notes are on the crystal's structure and ground state.", "The crystal lies 15 meV per atom above another structure of this formula, one from the Materials Project in space group Fm-3m."]}, "run_times": {"this_property": ["Our DFT code, r²SCAN single point with Bader charges (8 atoms, 726 k-points): 22 s on 4 vCPUs (Intel Xeon)."]}}